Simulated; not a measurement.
{"material": "amorphous SiO₂/largely crystalline HfO₂ with an oxide layer of 75% Ta and 25% Li", "family": "dipole layers between amorphous silica and largely crystalline hafnia", "design": {"dopant": "Li", "codopant": "Ta", "share": 75}, "added_cations_1e14_per_cm2": {"Li": 1.81, "Ta": 5.44}, "method": "Learned potentials made this structure. NEP89 quenched the two films, and PET-MAD relaxed them, and then, with every mass set to 25 u, melted the middle of the stack at 5000 K, held it at 3200 K for 4.5 ps, cooled it to 1400 K in 9 ps and then to 100 K, and relaxed it. r²SCAN at 500 eV (PAW, Γ point, dipole correction) then relaxed it for up to 12 steps, towards 0.12 eV/Å. Atoms tagged 0 stayed where the potentials put them, and those tagged 2 moved as one body. The undoped stacks' and crystalline oxides' values were calculated beforehand in the DFT code, with the same PAW files. A threshold shift is the vacuum step of a blank, which is the same stack with a layer of HfO₂, less this stack's.", "check_against_measurements": "This method missed its check: for six elements, differences between mean shifts were 0.32 V off, where 0.25 was allowed and predicting no change gives 0.44. That supports a large change's direction, and not its size. The other quantities are unchecked. No measured shift was compared for Li.", "limits": "There is no silicon channel, gate metal or fixed charge, and the layer was put at the interface by hand. The potentials have no explicit long-range electrostatics. PET-MAD's energies favour large dipoles more than r²SCAN's do, so it probably exaggerates differences between layers. The slab's free faces can set its gap. The melt's height is fixed by an assumed volume for each oxide, which the added thickness mostly repeats.", "note": "This is one small glass. Its step scatters from glass to glass by 0.6 to 1.2 V, depending on the layer, so only the mean of many is a prediction. A state's shares are as the DFT code divides it among the atoms, and another division would give other shares.", "zero_of_the_shifts": "The blank only adds HfO₂ to HfO₂, which should shift nothing, yet its vacuum step lies 0.26 ± 0.05 V from that of the stack with no layer, for an unknown cause. So the zero of these shifts is unsure by about that much, and those from the blank were mostly more negative than the measured ones.", "threshold_shift_of_all_cells_V": {"mean": -0.517, "standard_error": 0.08, "cells": 126, "mean_from_the_stack_with_no_layer": -0.257}, "r2SCAN": {"vacuum_step_hafnia_less_silica_eV": -0.81, "slab_gap_eV": 3.658, "highest_filled_state_shares": {"Si": 0.05, "O": 0.93, "Hf": 0.0, "Ta": 0.0, "Li": 0.02}, "lowest_empty_state_shares": {"Si": 0.0, "O": 0.37, "Hf": 0.14, "Ta": 0.49, "Li": 0.0}, "threshold_shift_V": -1.107, "largest_force_left_eV_per_angstrom": 0.062, "dopants": {"Li": {"effective_coordination_number": 1.77, "oxygen_bond_angstrom": 1.856, "share_of_its_oxygens_on_Si": 0.33, "share_of_its_oxygens_on_Hf": 0.33}, "Ta": {"effective_coordination_number": 4.93, "oxygen_bond_angstrom": 1.932, "share_of_its_oxygens_on_Si": 0.23, "share_of_its_oxygens_on_Hf": 0.62}}, "Si_O_Si_bridges": 44, "oxygens_on_one_Si": 8, "O_O_bonds": 0}, "structure_from_the_learned_potentials": {"cell_angstrom": [10.5, 10.5, 29.0], "elements": "Si Si O O Si O Si O O O O O Si O O O Si O O O O Si O O Si O O O O O Si O O O O O O Si O O Si O O O Si O O O O O O Si O Si O O O Si O Si Si O Si Si Si Si Si O Si O Si O O O O Hf O Hf O O Hf O O Hf Hf Hf O Hf Hf O Hf O O O O O O O O Hf Hf O O O Hf Hf O Hf O O O O O Hf O O Hf Hf O O O Hf O O O O O Hf O O O Hf Hf O O O O Hf Hf Hf O O O O Ta O Ta Ta O O Li Ta O O O O Li O O O O Ta O O O O O Ta", "tags": "111011001010100101001111001110011000111011100111001000000111101000000110222122221111121121111222212122212212221121122211112111211122212211212121111111111111111111111111", "positions_angstrom": [[8.9, 6.8, 11.658], [9.552, 5.326, 14.178], [9.493, 7.334, 10.168], [8.092, 8.083, 7.759], [0.186, 2.493, 9.115], [6.566, 0.088, 16.386], [3.524, 4.917, 7.785], [3.116, 3.634, 6.84], [3.364, 7.695, 9.895], [4.098, 6.416, 5.293], [4.268, 5.73, 11.486], [0.769, 2.7, 5.864], [2.876, 0.91, 13.697], [2.774, 8.664, 6.263], [2.64, 6.227, 7.426], [7.498, 1.75, 9.836], [5.498, 5.743, 5.925], [0.906, 3.066, 10.541], [1.29, 6.825, 5.337], [4.812, 10.078, 5.857], [5.043, 10.278, 10.537], [4.553, 7.18, 10.756], [9.882, 6.058, 12.741], [2.751, 1.063, 10.317], [6.309, 0.128, 6.051], [5.06, 5.32, 7.432], [6.399, 10.1, 12.838], [5.955, 6.898, 9.873], [3.354, 4.569, 9.314], [6.863, 2.955, 7.494], [2.055, 2.389, 6.82], [4.992, 1.824, 8.993], [1.978, 10.448, 14.655], [10.346, 6.828, 7.678], [1.585, 2.335, 8.378], [8.13, 5.674, 8.772], [3.86, 10.439, 12.883], [8.714, 1.139, 10.723], [8.41, 10.12, 11.137], [6.619, 6.899, 5.869], [2.246, 2.334, 11.196], [3.609, 3.22, 11.418], [7.809, 5.65, 11.301], [3.594, 10.123, 8.292], [2.75, 7.057, 6.032], [9.025, 1.923, 12.103], [5.917, 4.285, 10.07], [8.117, 7.982, 12.45], [6.418, 1.572, 5.292], [9.166, 7.465, 5.437], [9.95, 1.175, 9.666], [3.431, 10.082, 6.686], [10.021, 4.987, 5.927], [7.791, 7.989, 6.152], [2.642, 0.963, 6.322], [6.151, 4.342, 5.318], [6.517, 0.387, 7.636], [5.03, 9.72, 12.046], [3.785, 1.846, 14.672], [4.075, 0.574, 9.52], [4.35, 4.403, 10.601], [9.66, 3.036, 7.847], [6.918, 5.593, 9.943], [9.029, 7.041, 8.599], [10.364, 6.546, 6.067], [6.956, 3.012, 5.861], [6.589, 1.735, 8.522], [8.534, 3.008, 5.465], [9.867, 3.431, 6.272], [9.941, 1.038, 15.603], [7.938, 9.574, 12.588], [7.341, 9.453, 5.599], [6.017, 7.442, 23.702], [8.409, 9.19, 21.695], [3.209, 0.441, 23.649], [3.484, 3.02, 16.231], [5.688, 2.191, 21.891], [9.826, 0.438, 22.18], [6.016, 0.442, 23.702], [3.16, 9.192, 21.692], [8.42, 9.704, 15.913], [8.992, 7.993, 17.543], [10.353, 6.067, 15.393], [3.14, 2.125, 19.556], [0.5, 4.032, 18.285], [7.16, 9.19, 23.279], [9.362, 7.427, 20.056], [8.493, 2.122, 19.593], [4.575, 7.441, 22.175], [1.678, 2.684, 17.124], [8.62, 9.171, 19.331], [9.503, 0.384, 20.117], [4.138, 5.763, 18.193], [5.688, 5.69, 21.89], [3.159, 2.192, 21.693], [0.767, 0.438, 23.705], [3.159, 5.694, 21.693], [9.56, 5.477, 17.84], [8.457, 3.942, 23.654], [8.468, 5.67, 19.534], [1.912, 5.688, 23.28], [6.016, 3.942, 23.704], [0.437, 9.19, 21.892], [5.287, 3.664, 16.861], [7.162, 5.69, 23.28], [1.912, 2.189, 23.28], [7.469, 2.239, 14.542], [7.161, 2.19, 23.28], [0.767, 3.939, 23.708], [3.208, 3.941, 23.648], [4.234, 0.454, 20.064], [4.241, 7.474, 20.033], [8.409, 2.192, 21.696], [5.315, 7.528, 18.275], [2.737, 7.5, 13.723], [3.209, 7.442, 23.651], [9.824, 7.439, 22.18], [4.576, 3.942, 22.176], [1.699, 0.785, 19.227], [9.714, 4.022, 20.057], [6.526, 6.177, 19.419], [2.703, 6.012, 19.646], [0.437, 5.689, 21.893], [1.944, 7.522, 16.072], [0.424, 8.787, 12.775], [4.8, 7.529, 16.208], [0.436, 2.189, 21.895], [2.577, 9.329, 19.474], [4.661, 3.736, 19.882], [1.684, 7.628, 19.948], [0.768, 7.439, 23.705], [1.913, 9.188, 23.279], [9.825, 3.939, 22.181], [4.079, 9.214, 18.1], [8.458, 7.441, 23.655], [8.458, 0.44, 23.653], [1.029, 9.241, 17.947], [5.545, 0.235, 18.107], [4.576, 0.442, 22.177], [0.419, 0.674, 17.466], [5.687, 9.192, 21.889], [6.879, 1.148, 19.207], [8.409, 5.693, 21.695], [2.001, 3.949, 19.622], [3.462, 6.591, 15.201], [9.877, 2.328, 18.145], [9.127, 1.952, 14.061], [0.149, 7.153, 16.976], [7.306, 8.189, 15.176], [10.281, 8.692, 15.548], [6.01, 1.055, 14.758], [5.704, 4.524, 18.459], [2.937, 4.82, 15.546], [7.407, 3.828, 18.984], [5.101, 5.971, 14.262], [6.685, 8.975, 18.794], [1.901, 7.301, 9.083], [1.397, 5.923, 17.99], [7.963, 5.484, 14.498], [4.968, 8.131, 12.019], [9.049, 10.43, 17.722], [1.276, 8.694, 14.293], [8.656, 10.302, 13.862], [1.909, 1.774, 12.704], [6.578, 5.968, 17.068], [9.885, 3.726, 14.176], [4.073, 1.669, 17.772], [6.579, 6.5, 15.276]]}, "structure_after_r2SCAN": {"cell_angstrom": [10.5, 10.5, 29.0], "elements": "Si Si O O Si O Si O O O O O Si O O O Si O O O O Si O O Si O O O O O Si O O O O O O Si O O Si O O O Si O O O O O O Si O Si O O O Si O Si Si O Si Si Si Si Si O Si O Si O O O O Hf O Hf O O Hf O O Hf Hf Hf O Hf Hf O Hf O O O O O O O O Hf Hf O O O Hf Hf O Hf O O O O O Hf O O Hf Hf O O O Hf O O O O O Hf O O O Hf Hf O O O O Hf Hf Hf O O O O Ta O Ta Ta O O Li Ta O O O O Li O O O O Ta O O O O O Ta", "tags": "111011001010100101001111001110011000111011100111001000000111101000000110222122221111121121111222212122212212221121122211112111211122212211212121111111111111111111111111", "positions_angstrom": [[8.882, 6.868, 11.613], [9.492, 5.415, 14.089], [9.495, 7.376, 10.138], [8.092, 8.083, 7.759], [0.185, 2.509, 9.101], [6.368, 0.104, 16.185], [3.524, 4.917, 7.785], [3.116, 3.634, 6.84], [3.369, 7.734, 9.863], [4.098, 6.416, 5.293], [4.252, 5.766, 11.448], [0.769, 2.7, 5.864], [2.83, 0.871, 13.589], [2.774, 8.664, 6.263], [2.64, 6.227, 7.426], [7.505, 1.786, 9.823], [5.498, 5.743, 5.925], [0.896, 3.107, 10.51], [1.29, 6.825, 5.337], [4.812, 10.078, 5.857], [5.081, 10.273, 10.457], [4.553, 7.21, 10.721], [9.897, 6.166, 12.676], [2.766, 1.097, 10.29], [6.309, 0.128, 6.051], [5.06, 5.32, 7.432], [6.415, 10.173, 12.753], [5.952, 6.915, 9.841], [3.346, 4.569, 9.31], [6.863, 2.955, 7.494], [2.055, 2.389, 6.82], [4.989, 1.846, 8.972], [1.979, 10.312, 14.459], [10.346, 6.828, 7.678], [1.585, 2.335, 8.378], [8.13, 5.674, 8.772], [3.875, 10.502, 12.749], [8.731, 1.169, 10.686], [8.416, 10.152, 11.069], [6.619, 6.899, 5.869], [2.231, 2.36, 11.162], [3.586, 3.25, 11.422], [7.8, 5.698, 11.288], [3.594, 10.123, 8.292], [2.75, 7.057, 6.032], [9.033, 1.971, 12.047], [5.911, 4.302, 10.082], [8.08, 8.04, 12.384], [6.418, 1.572, 5.292], [9.166, 7.465, 5.437], [9.968, 1.178, 9.637], [3.431, 10.082, 6.686], [10.021, 4.987, 5.927], [7.791, 7.989, 6.152], [2.642, 0.963, 6.322], [6.151, 4.342, 5.318], [6.517, 0.387, 7.636], [5.057, 9.75, 11.977], [3.679, 1.84, 14.572], [4.081, 0.592, 9.496], [4.34, 4.422, 10.599], [9.66, 3.036, 7.847], [6.91, 5.609, 9.934], [9.029, 7.041, 8.599], [10.364, 6.546, 6.067], [6.956, 3.012, 5.861], [6.589, 1.735, 8.522], [8.534, 3.008, 5.465], [9.867, 3.431, 6.272], [10.305, 1.26, 15.403], [7.952, 9.636, 12.525], [7.341, 9.453, 5.599], [5.85, 7.61, 23.42], [8.242, 9.359, 21.412], [3.042, 0.61, 23.367], [3.367, 3.132, 16.017], [5.521, 2.36, 21.608], [9.659, 0.606, 21.898], [5.85, 0.611, 23.42], [2.993, 9.361, 21.41], [8.152, 9.608, 15.738], [8.713, 8.142, 17.247], [10.255, 6.178, 15.284], [2.917, 2.286, 19.226], [0.34, 4.218, 18.105], [6.994, 9.359, 22.997], [9.139, 7.605, 19.767], [8.342, 2.27, 19.312], [4.408, 7.61, 21.893], [1.747, 2.866, 17.224], [8.407, 9.369, 19.08], [9.428, 0.552, 19.803], [3.954, 5.885, 17.913], [5.521, 5.859, 21.608], [2.992, 2.361, 21.41], [0.6, 0.607, 23.423], [2.992, 5.863, 21.411], [9.408, 5.696, 17.66], [8.29, 4.111, 23.372], [8.248, 5.834, 19.276], [1.746, 5.857, 22.998], [5.85, 4.111, 23.421], [0.271, 9.359, 21.61], [5.146, 3.867, 16.511], [6.995, 5.859, 22.998], [1.745, 2.358, 22.998], [7.614, 2.26, 14.642], [6.995, 2.359, 22.998], [0.6, 4.108, 23.426], [3.041, 4.11, 23.366], [4.073, 0.597, 19.789], [4.06, 7.667, 19.737], [8.242, 2.361, 21.413], [5.128, 7.644, 17.954], [2.492, 7.417, 13.439], [3.042, 7.61, 23.369], [9.658, 7.608, 21.898], [4.409, 4.111, 21.894], [1.596, 0.781, 18.958], [9.51, 4.187, 19.789], [6.284, 6.266, 19.16], [2.542, 6.13, 19.396], [0.27, 5.858, 21.611], [1.831, 7.606, 15.862], [0.295, 8.97, 12.5], [4.64, 7.568, 15.899], [0.27, 2.358, 21.613], [2.497, 9.398, 19.29], [4.447, 3.888, 19.6], [1.534, 7.742, 19.772], [0.602, 7.608, 23.423], [1.747, 9.357, 22.997], [9.658, 4.108, 21.899], [3.899, 9.334, 17.803], [8.291, 7.61, 23.372], [8.291, 0.608, 23.37], [0.704, 9.184, 17.718], [5.377, 0.328, 17.915], [4.41, 0.611, 21.895], [0.222, 0.744, 17.322], [5.52, 9.361, 21.607], [6.832, 1.102, 19.015], [8.242, 5.862, 21.413], [1.77, 4.124, 19.508], [3.248, 6.607, 14.957], [9.748, 2.493, 17.874], [9.23, 2.036, 13.999], [0.01, 7.378, 16.841], [7.061, 8.196, 14.884], [10.113, 8.74, 15.292], [6.025, 1.196, 14.626], [5.522, 4.642, 18.18], [2.663, 4.86, 15.312], [7.213, 3.926, 18.716], [4.908, 5.871, 14.083], [6.494, 9.04, 18.542], [1.886, 7.292, 9.105], [1.252, 6.068, 17.789], [7.876, 5.528, 14.317], [4.98, 8.159, 11.988], [8.849, 10.578, 17.412], [1.098, 8.683, 14.022], [8.643, 10.362, 13.817], [1.842, 1.758, 12.636], [6.45, 6.059, 16.841], [9.895, 3.842, 14.057], [4.064, 1.857, 17.567], [6.394, 6.476, 15.022]]}, "run_times": ["melt and quench of 2 cells with the learned potential PET-MAD, 64 runs (168 atoms): 2,199 to 11,601 s each on 4 vCPUs (AMD EPYC, Intel Xeon).", "r²SCAN relaxation, 127 runs (168 atoms): 124 to 690 s each on 16 vCPUs (AMD EPYC, Intel Xeon).", "HSE06 single point, 4 runs (168 atoms): 436 to 1,161 s each on 16 vCPUs (AMD EPYC, Intel Xeon)."]}